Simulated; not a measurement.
{"formula": "C14H18Br2N2S2", "space_group": "P-1", "property": "relaxed structure and formation energy", "method": {"name": "r²SCAN+rVV10", "program": "dft", "known_error": "On molecular and organic crystals with hydrogen in our tests, none with a Hubbard U, it put 14 formation energies 0.1 eV per atom below their measured enthalpies, and made volumes 5% too small, on average. Its competing phases and elements may have used any of our builds. Put on one zero, their energies agreed within 0.13 meV per atom in nine of ten, but about one magnetic run in fifty ended in another state."}, "notes": ["The hull is built from a list of measured and predicted phases of these elements, in the same method. Most of those were relaxed by a learned potential and then loosely by DFT, which in a few left the potential's cell as it was.", "The formation energy leaves out zero-point energy, which matters with so much hydrogen.", "The cohesive energy is relative to free atoms, and not to free molecules.", "An organic compound can lie far above the hull and still keep, since its bonds change only over high barriers.", "The groups are judged by their atoms' distances, and leave out bonds to metals.", "A label such as C1 counts that element's sites, in the structure's order.", "The formation energy is relative to graphite, H₂ molecules, N₂ molecules, orthorhombic S₈ and solid Br₂.", "Our list of phases has no other structure of this formula, so none was compared.", "In a crystal of molecules, the gap in r²SCAN+rVV10 was typically 35 to 45% narrower than by G₀W₀ in our tests."], "values": {"formation_energy_eV_per_atom": -0.059, "energy_above_hull_meV_per_atom": 215, "cohesive_energy_eV_per_atom": 4.5, "band_gap_eV": 2.34, "gap_is_direct": false, "least_direct_gap_eV": 2.42, "density_g_per_cm3": 1.84, "volume_Å3_per_atom": 10.43, "magnetic_order": "none", "covalent_groups_of_non_metals_per_formula_unit": {"C14H18Br2N2S2": 1}, "dimensions_of_bonding": 0, "is_polar": false, "nearest_neighbours_Å": {"C–H": 1.09, "C–N": 1.31, "C–C": 1.38, "C–S": 1.72, "C–Br": 1.87}, "neighbours": {"C1, C3 and C6": "2 H at 1.09 to 1.10 Å (106 to 107° apart) and 2 C at 1.49 to 1.53 Å (C–C–C 112 to 113°)", "C2": "1 N at 1.31 Å, 1 C at 1.43 Å (N–C–C 124°) and 1 S at 1.73 Å", "C4": "3 H at 1.09 Å and 1 C at 1.52 Å", "C5": "1 N at 1.36 Å and 2 C at 1.38 and 1.49 Å", "C7": "1 C at 1.38 Å, 1 S at 1.72 Å and 1 Br at 1.87 Å", "H1, H2, H3, H4, H5, H6, H7, H8 and H9": "1 C at 1.09 to 1.10 Å", "N": "2 C at 1.31 and 1.36 Å (112° apart)", "S": "2 C at 1.72 and 1.73 Å (88° apart)", "Br": "1 C at 1.87 Å"}, "lowest_mixture_of_other_formulas": [{"formula": "CH4", "space_group": "I-43m", "share_of_atoms": 0.329, "formation_energy_eV_per_atom": -0.258, "structure_is_from": "the Materials Project"}, {"formula": "NH4Br", "space_group": "P-43m", "share_of_atoms": 0.316, "formation_energy_eV_per_atom": -0.6, "structure_is_from": "the Materials Project"}, {"formula": "C", "share_of_atoms": 0.303}, {"formula": "S", "share_of_atoms": 0.053}], "energy_above_that_mixture_meV_per_atom": 215}, "measured": ["Measured at 291 K: a = 5.142 Å, b = 8.533 Å, c = 9.860 Å, α = 84.69°, β = 83.76° and γ = 85.84° (Journal of Organic Chemistry, 2013; COD 4028044). The relaxed volume is 7.3% smaller. In the measured cell, the relaxed fractional coordinates put every atom but H within 0.09 Å of its measured place, and every H within 0.28 Å. A measured place of H is often rough, above all where it was found with X-rays, which hardly see H and put it too near the atom that it is bonded to.", "Measured: volume 11.25 Å³/atom (291 K, diffraction)."], "structure": {"cell": {"a": 4.992, "b": 8.217, "c": 9.709, "alpha": 86.68, "beta": 85.47, "gamma": 88.2}, "sites": [["C", "2i", 0.0604, 0.2661, 0.4534], ["C", "2i", 0.0911, 0.4493, 0.0381], ["C", "2i", 0.1001, 0.231, 0.6061], ["C", "2i", 0.1591, 0.8171, 0.3108], ["C", "2i", 0.2875, 0.3359, 0.2182], ["C", "2i", 0.3222, 0.3109, 0.3691], ["C", "2i", 0.4286, 0.2575, 0.1127], ["H", "2i", -0.0224, 0.1593, 0.411], ["H", "2i", 0.0881, 0.6343, 0.5597], ["H", "2i", 0.1306, 0.8391, 0.2007], ["H", "2i", 0.178, 0.3393, 0.6486], ["H", "2i", 0.2388, 0.9279, 0.3476], ["H", "2i", 0.2538, 0.1339, 0.617], ["H", "2i", 0.3133, 0.7204, 0.3194], ["H", "2i", 0.3971, 0.4234, 0.4063], ["H", "2i", 0.4769, 0.2162, 0.3854], ["N", "2i", 0.0965, 0.444, 0.173], ["S", "2i", 0.3222, 0.3208, 0.9536], ["Br", "2i", 0.2959, 0.9, 0.8722]], "relaxed_in": "r²SCAN+rVV10", "before_relaxation": {"source": "a measured one from the Crystallography Open Database", "space_group": "P-1", "cell": {"a": 5.142, "b": 8.533, "c": 9.86, "alpha": 84.69, "beta": 83.76, "gamma": 85.84}, "sites": [["C", "2i", 0.0667, 0.2632, 0.4496], ["C", "2i", 0.0895, 0.4495, 0.0371], ["C", "2i", 0.1027, 0.2281, 0.6005], ["C", "2i", 0.1468, 0.8118, 0.3134], ["C", "2i", 0.2851, 0.3323, 0.2133], ["C", "2i", 0.3184, 0.3062, 0.3622], ["C", "2i", 0.4247, 0.2585, 0.1095], ["H", "2i", 0.0021, 0.1714, 0.4162], ["H", "2i", 0.0649, 0.6503, 0.5606], ["H", "2i", 0.1116, 0.8366, 0.2199], ["H", "2i", 0.1698, 0.3192, 0.6336], ["H", "2i", 0.2157, 0.901, 0.3463], ["H", "2i", 0.2321, 0.1404, 0.6109], ["H", "2i", 0.2724, 0.7232, 0.3188], ["H", "2i", 0.3779, 0.4014, 0.3923], ["H", "2i", 0.4529, 0.2222, 0.3761], ["N", "2i", 0.0925, 0.4404, 0.1702], ["S", "2i", 0.3214, 0.3253, 0.9529], ["Br", "2i", 0.3, 0.8948, 0.8777]]}}, "notes_on_the_results": {"notes": ["DFT reaches this structure both by itself and after a learned potential has taken the relaxation's first steps. No distortion of lower symmetry was looked for, except any that an order of spins or orbitals brings, so the crystal may be unstable against one.", "Its volume ends 7% smaller than in the measured structure from which it began. The calculation leaves out thermal and zero-point expansion.", "The strongest bonds, judged by their lengths, form separate C₁₄H₁₈N₂S₂Br₂ groups, and the shortest contact between those is H–H at 2.36 Å. Between atoms other than H it is C–N at 3.45 Å.", "No moments survive from a start with parallel spins.", "The band gap is indirect, from a point near k = (−0.17, 0.34, 0.49) to the zone-boundary point k = (0.5, 0, 0.5). The least direct gap lies at a point near k = (0.29, −0.2, 0.34). Here k is in the reciprocal axes of the conventional cell."]}, "run_times": {"relaxation_and_ground_state": ["The learned potential PET-MAD, first guess at the structure, which DFT may not use (38 atoms): 30 s on 4 vCPUs (AMD EPYC).", "r²SCAN+rVV10 single point, 2 runs (38 atoms, 24 k-points, spin-polarised): 10 s each on 16 vCPUs (AMD EPYC).", "r²SCAN+rVV10 relaxation, 5 runs (38 atoms): from 9 s (30 k-points, 2 steps) to 23 s (24 k-points, 12 steps) on 16 vCPUs (AMD EPYC), summing to 77 s.", "r²SCAN+rVV10 single point with band energies, 3 runs (38 atoms, 30 k-points): from 9 s (bands at 30 k-points) to 16 s (bands at 84 k-points) on 16 vCPUs (AMD EPYC), summing to 41 s.", "Together these used 39 vCPU-minutes."]}}